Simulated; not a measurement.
{"formula": "Ta5VSb2", "space_group": "P-4m2", "property": "relaxed structure and formation energy", "method": {"name": "r²SCAN", "program": "dft", "known_error": "On compounds other than oxides and halides in our tests, it missed measured formation enthalpies by 0.06 eV per atom and volumes by 1.6% on average. Its competing phases and elements may have used any of our builds. Put on one zero, their energies agreed within 0.13 meV per atom in nine of ten, but about one magnetic run in fifty ended in another state."}, "notes": ["A learned potential took the relaxation's first steps, and DFT finished it. No distortion of lower symmetry was looked for, except any that an order of spins or orbitals brings, so the crystal may be unstable against one.", "The values with spin–orbit coupling rest on a further run, with no atom moved. All the others leave it out.", "The hull is built from a list of measured and predicted phases of these elements, in the same method. Most of those were relaxed by a learned potential and then loosely by DFT, which in a few left the potential's cell as it was.", "In our tests the cohesive energies of 22 transition metals missed by 0.4 eV per atom on average, and a compound carries its elements' errors in proportion.", "The states at the Fermi level are averaged over about 0.1 eV.", "A label such as Ta1 counts that element's sites, in the structure's order.", "The formation energy is relative to bcc Ta, bcc V and rhombohedral Sb.", "Our list of phases has no other structure of this formula, so none was compared."], "values": {"formation_energy_eV_per_atom": -0.158, "energy_above_hull_meV_per_atom": 25, "cohesive_energy_eV_per_atom": 6.35, "band_gap_eV": 0.0, "states_at_fermi_level_per_eV_per_atom": 0.33, "unenhanced_sommerfeld_coefficient_mJ_per_K2_per_mol_of_atoms": 0.77, "density_g_per_cm3": 14.0, "volume_Å3_per_atom": 17.78, "magnetic_order": "none", "formation_energy_with_spin_orbit_eV_per_atom": -0.163, "band_gap_with_spin_orbit_eV": 0.0, "states_at_fermi_level_with_spin_orbit_per_eV_per_atom": 0.28, "dimensions_of_bonding": 3, "is_polar": false, "nearest_neighbours_Å": {"Ta–V": 2.59, "Ta–Ta": 2.62, "Ta–Sb": 2.88}, "neighbours": {"Ta1": "2 V at 2.59 Å (180° apart), 4 Sb at 2.94 Å and 8 Ta at 3.20 Å", "Ta2": "8 Ta (2 at 2.62 to 2.63 and 6 at 3.15 to 3.22 Å), 4 Sb (1 at 2.88, 1 at 2.92 and 2 at 2.93 Å) and 2 V at 3.21 Å", "V": "10 Ta (2 at 2.59 and 8 at 3.21 Å, the nearest two 180° apart) and 4 Sb at 2.90 Å", "Sb": "10 Ta at 2.88 to 2.94 Å and 2 V at 2.90 Å [icosahedron]"}, "lowest_mixture_of_other_formulas": [{"formula": "Ta3Sb", "space_group": "Pm-3n", "share_of_atoms": 0.833, "formation_energy_eV_per_atom": -0.164, "structure_is_from": "the Materials Project"}, {"formula": "V3Sb", "space_group": "Pm-3n", "share_of_atoms": 0.167, "formation_energy_eV_per_atom": -0.278, "structure_is_from": "the Materials Project"}], "energy_above_that_mixture_meV_per_atom": 25}, "structure": {"cell": {"a": 5.241, "c": 5.178}, "sites": [["Ta", "1a", 0, 0, 0], ["Ta", "4k", 0.2505, 0.5, 0.2457], ["V", "1d", 0, 0, 0.5], ["Sb", "2g", 0, 0.5, 0.7415]], "relaxed_in": "r²SCAN", "before_relaxation": {"source": "a calculated one from the Open Quantum Materials Database", "space_group": "P-4m2", "cell": {"a": 5.265, "c": 5.195}, "sites": [["Ta", "1a", 0, 0, 0], ["Ta", "4k", 0.2505, 0.5, 0.2452], ["V", "1d", 0, 0, 0.5], ["Sb", "2g", 0, 0.5, 0.7405]]}}, "notes_on_the_results": {"notes": ["No lower state came from starting with parallel or opposed spins."]}, "run_times": {"relaxation_and_ground_state": ["The learned potential PET-OMat, first guess at the structure, which DFT may not use (8 atoms): 17 s on 4 vCPUs (AMD EPYC).", "r²SCAN single point, 10 runs: from 10 s (8 atoms, 256 k-points, light settings) to 51 s (16 atoms, 128 k-points, spin-polarised, light settings) on 4 vCPUs, summing to 4.5 min.", "r²SCAN single point (16 atoms, 128 k-points, spin-polarised, light settings): 20 s on 16 vCPUs (AMD EPYC).", "r²SCAN relaxation (8 atoms, 250 k-points, 5 steps): 18 s on 4 vCPUs (AMD EPYC).", "r²SCAN single point with band energies (8 atoms, 320 k-points, bands at 168 k-points): 36 s on 4 vCPUs (Intel Xeon).", "r²SCAN single point with density of states (8 atoms, 128 k-points, 1,024-point k-mesh for the density of states): 19 s on 4 vCPUs (AMD EPYC).", "r²SCAN+SOC single point with density of states (8 atoms, 128 k-points, 1,024-point k-mesh for the density of states): 19 s on 16 vCPUs (AMD EPYC).", "Together these used 34 vCPU-minutes."]}}